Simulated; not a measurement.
{"formula": "ZrTiNi2Cu2Al2", "space_group": "P-4m2", "property": "surface energy and work function", "of": {"face": "(0 0 1)", "terminations": ["ZrAl, with NiCu at 1.62 Å beneath it as cut", "NiCu, with TiAl at 1.41 Å beneath it as cut"]}, "method": {"name": "r²SCAN on a slab", "program": "dft", "known_error": "In our r²SCAN tests, work functions were 0.2 eV too low on average and up to 0.7 (37 faces of 16 crystals), and five elements' mean surface energies within 21% of measurement; compounds' are untested."}, "notes": ["The slab has no spin, so any moment that Ni would take up at the face is left out.", "The surface stress is rough: in our test on one face of a metal, it went from 0.8 to 1.9 N/m with the mesh and the thickness.", "The cut breaks 11.1 Cu–Al (2.68 Å), 11.1 Ni–Al (2.67 Å), 11.1 Zr–Cu (2.68 Å), 11.1 Zr–Ni (2.67 Å), 5.5 Ti–Al (3.03 Å) and 5.5 Zr–Al (3.03 Å) bonds per nm², for the two new faces together.", "The slab's two sides differ, so its energy and stress are their means, and any pair of numbers is in the order of the terminations.", "The slab is bare and stoichiometric. A learned potential (PET-OMat) chose its cut and starting positions, from which r²SCAN relaxed it, with its middle held. A reconstruction may have been missed, and no other thickness was tried."], "structure": {"cell": {"a": 4.252, "c": 6.059}, "sites": [["Zr", "1a", 0, 0, 0], ["Ti", "1c", 0.5, 0.5, 0.5], ["Ni", "2g", 0, 0.5, 0.2662], ["Cu", "2g", 0, 0.5, 0.7305], ["Al", "1b", 0.5, 0.5, 0], ["Al", "1d", 0, 0, 0.5]], "relaxed_in": "r²SCAN", "starting_structure": "a calculated one from the Open Quantum Materials Database", "slab": {"atoms": 24, "thickness_A": 18.2, "surface_cell": {"a": 4.25, "b": 4.25, "gamma": 90.0}}}, "values": {"mean_surface_energy_J_per_m2": 2.12, "work_function_eV": [3.8, 4.61], "mean_tensile_surface_stress_averaged_over_directions_N_per_m": 3.2, "outer_atoms_move_out_from_slab_middle_A": [{"Zr": 0.06, "Al": -0.15}, {"Cu": 0.04, "Ni": -0.15}]}, "ground_state": {"method": "r²SCAN", "program": "dft", "energy_above_hull_meV_per_atom": 20, "magnetic_order": "none"}, "run_times": {"this_property": ["The learned potential PET-OMat, first guess at the structure, which DFT may not use (8 atoms): 9 s on 4 vCPUs (AMD EPYC).", "The learned potential PET-OMat, screening and relaxations of candidate slabs, 3 runs (at most 112 atoms): from 40 s (1 face) to 4.8 min (13 faces) on 16 vCPUs (AMD EPYC), summing to 6.4 min.", "r²SCAN relaxation in a fixed cell, 4 runs (cell with vacuum): from 20 s (24 atoms, 81 k-points, 4 steps) to 86 s (48 atoms, 27 k-points, 5 steps) on 16 vCPUs, summing to 3.8 min.", "r²SCAN single point, 5 runs: from 28 s (24 atoms, 117 k-points, cell with vacuum) to 87 s (48 atoms, 52 k-points, cell with vacuum) on 16 vCPUs (AMD EPYC), summing to 3.8 min.", "r²SCAN single point, 3 runs (8 atoms): from 39 s (1,859 k-points) to 2.3 min (1,976 k-points) on 4 vCPUs (Intel Xeon), summing to 4.2 min.", "Together these used 4.0 vCPU-hours.", "These runs were for 4 cuts of its faces together."]}}